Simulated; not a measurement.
{"what": "The least recoil energy that knocks SiH off a surface, as in sputtering and in the ion step of plasma atomic layer etching", "surface": "bare Si(111), with adatoms and rest atoms (2×2), then modified (added H: 12 in the cell, or 7.8 per nm²)", "kick": "It's given to the group SiH, led by its Si, along the outward normal.", "series": "Other records change the material, its ending, the modifier, its coverage, the kicked atoms or the angle.", "method": "Born–Oppenheimer molecular dynamics in plane-wave PAW DFT, with r²SCAN in VASP, a cutoff of 400 eV and no dipole correction. It has a shifted 2×2 mesh, Gaussian smearing of 0.08 eV, whose free energy it follows, and the PAW files H and Si.", "search": "The kicked atoms are given one common velocity, and the rest start still, at 0 K. Velocity Verlet moves them on VASP's forces, with no thermostat and a time step that keeps each move under about 0.1 Å. As bonds stretch, the electrons are solved again from spin-polarised starts, and a lower state is taken. A trial near the threshold then goes back to about where that state became the lower. The energy that it still gains is added to the outward motion of the kicked atoms and their ligands. A trial ends once the leading atom has turned back, or has come clear, with whatever it carries, by 2.5 Å more than the covalent radii's sum and at least 4 Å, or by 0.8 Å less once it's over the whole slab and pulled by under 0.2 eV/Å. One that does neither in 1.6 ps or 700 steps, or that nears the slab's next image, counts as not leaving. One that is clear counts as leaving if it has energy to spare. That is its kinetic energy along the normal, less the binding that remains and the numerical drift of the total energy, of which a hot molecule, or one with atoms that weren't kicked, is charged only its rise's share. The binding comes from the slab and the fragment calculated apart, each neutral and as it stands. Kicks are tried until one that takes it off and one that doesn't lie within 6%. That assumes that a stronger kick never does less, which can fail where the atom runs into others or can take them with it. Where that seemed likely, a weaker kick was tried too.", "limits": "This is one site and one direction, and counts only the first flight. What leaves is taken to be neutral, and the electrons stay in their lowest state that was found. Their total spin is free to change, which a real flight may be too quick for, and would then cost more. There are no vibrations, which would spread the threshold, and no spin–orbit coupling, which would lower it for a heavy open-shell atom. It isn't the ion energy at which sputtering begins, since an ion passes on only part of its energy, and that has to be turned outwards.", "check_against_measurements": "Three thresholds in r²SCAN were checked against electron-beam damage. A threshold's largest part is the energy to free an atom, which was checked by 24 elements' cohesive energies, without zero-point or spin–orbit terms. In r²SCAN those are a mean of 0.36 eV (6%) off, and the differences between elements 0.51 eV (25%), of which 94% have the right sign. The three thresholds meet the marks that were set beforehand, but those differences miss theirs, of 20%, so a comparison between elemental solids is rough. Si's own cohesive energy is 4.67 eV, 0.2% over its sublimation enthalpy at 298 K (CODATA, 1989). Its bonds to other elements weren't checked.", "slab": "H₂₄Si₇₅, over 154 Å². The slab was cut from the bulk crystal, with 3 bilayers, adatoms on T4 sites and an H-capped back. The lowest bilayer and its H are held. Of the surface before its modification: The (2×2) pattern is a model of the real face's larger 7×7 reconstruction. The modified layer is the lowest, in r²SCAN+rVV10 in our DFT code, of those that learned potentials proposed after 10,314 trial structures. A plasma leaves a layer that is less ordered, and often thicker. Its lattice is r²SCAN+rVV10's, from our DFT code. Its free atoms were relaxed in r²SCAN in VASP, to a largest force of 0.04 eV/Å.", "threshold_in_r²SCAN": {"eV": 9.18, "between_eV": [9.144, 9.405], "found": "where the spare energy vanishes, by interpolation", "the_Si_leaves_just_above_it_as": "SiH", "ratio_to_the_frozen_removal_energy": 1.55, "note": "After a kick of 9.144 eV, SiH comes clear, but too slowly along the normal to get away. It then still has 1.1 eV of sideways motion, and wasn't followed further, so it might bounce off, and a kick under this threshold remove it in the end."}, "the_kicked_atoms": {"about": "In r²SCAN, before the kick. Bonds are judged by distance, up to 1.25 times the covalent radii's sum, but none is counted between a compound's cations, and only one for an H on a non-metal. Bader's charges scatter by about 0.1 e between like atoms, and divide a bond between the host's own atoms unreliably.", "kicked_mass_Da": 29.1, "depth_of_the_Si_under_the_highest_atom_Å": 1.22, "bonds_to_the_rest_Å": {"Si–Si": [2.33, 2.35, 2.35]}, "bonds_within_the_group_Å": {"Si–H": [1.49]}, "Bader_charges_e": {"the_kicked_Si": 0.53, "the_whole_group": -0.07, "mean_of_the_atoms_that_hold_it": {"Si": 0.36}}, "the_slab's_gap_on_these_k_points_eV": 1.52}, "frozen_removal_energy": {"about": "The energy to take the kicked atoms far away with every atom frozen, theirs and the slab's, as single points on the r²SCAN structure. The slab and the free atoms are each neutral, and each the lowest that a few starting spins led to. The other methods start from r²SCAN's electronic states, and only rVV10 has long-range dispersion. Nothing relaxes, so it's more than a desorption energy.", "eV": {"r²SCAN": 5.92, "r²SCAN+rVV10": 6.06, "PBEsol": 6.08, "RPBE": 5.33, "HSE06": 5.95}, "the_methods": "agree that it costs energy", "spread_eV": 0.74, "spread_%_of_r²SCAN's": 12.6, "moments_in_r²SCAN_μB": {"free SiH": 1, "the slab that is left": 1.0}}, "trials_in_r²SCAN": [{"kick_eV": 8.595, "outcome": "the Si turned back", "after_fs": 106, "steps_calculated": 75, "highest_rise_of_the_group's_centre_Å": 2.95, "gained_by_changes_of_spin_state_eV": 0.03, "drift_of_the_total_energy_%_of_the_kick": 0.3}, {"kick_eV": 9.144, "outcome": "SiH comes clear, but would fall back", "after_fs": 155, "steps_calculated": 113, "highest_rise_of_the_group's_centre_Å": 4.12, "kinetic_energy_along_the_normal_eV": 0.05, "binding_that_remains_eV": 0.12, "spare_eV": -0.06, "gained_by_changes_of_spin_state_eV": 0.05, "drift_of_the_total_energy_%_of_the_kick": -0.1}, {"kick_eV": 9.405, "outcome": "SiH leaves", "after_fs": 134, "steps_calculated": 94, "highest_rise_of_the_group's_centre_Å": 4.46, "kinetic_energy_along_the_normal_eV": 0.51, "binding_that_remains_eV": 0.06, "spare_eV": 0.43, "gained_by_changes_of_spin_state_eV": 0.33, "drift_of_the_total_energy_%_of_the_kick": 0.3}, {"kick_eV": 9.729, "outcome": "SiH leaves", "after_fs": 129, "steps_calculated": 92, "highest_rise_of_the_group's_centre_Å": 4.81, "kinetic_energy_along_the_normal_eV": 1.03, "binding_that_remains_eV": 0.02, "spare_eV": 1.03, "gained_by_changes_of_spin_state_eV": 0.11, "drift_of_the_total_energy_%_of_the_kick": -0.3}, {"kick_eV": 10.74, "outcome": "SiH leaves", "after_fs": 99, "steps_calculated": 83, "highest_rise_of_the_group's_centre_Å": 4.78, "kinetic_energy_along_the_normal_eV": 1.87, "binding_that_remains_eV": 0.03, "spare_eV": 1.86, "gained_by_changes_of_spin_state_eV": 0.12, "drift_of_the_total_energy_%_of_the_kick": -0.3}], "tests_of_the_method": {"The frozen removal energy in r²SCAN on a Γ-centred 3×3 mesh": {"eV": 5.92, "difference_eV": 0.0, "difference_%": 0.0}}, "structure": {"about": "In Å, with atoms counted from 0.", "cell": [[13.315, 0.0, 0.0], [-6.657, 11.531, 0.0], [0.0, 0.0, 25.9]], "symbols": ["Si", "Si", "Si", "Si", "Si", "Si", "Si", "Si", "Si", "Si", "Si", "Si", "Si", "Si", "Si", "Si", "Si", "Si", "Si", "Si", "Si", "Si", "Si", "Si", "H", "H", "H", "H", "H", "H", "H", "H", "H", "H", "H", "H", "Si", "Si", "Si", "Si", "Si", "Si", "Si", "Si", "Si", "Si", "Si", "Si", "Si", "Si", "Si", "Si", "Si", "Si", "Si", "Si", "Si", "Si", "Si", "Si", "Si", "Si", "Si", "Si", "Si", "Si", "Si", "Si", "Si", "Si", "Si", "Si", "Si", "Si", "Si", "Si", "Si", "Si", "Si", "Si", "Si", "Si", "Si", "Si", "Si", "Si", "Si", "H", "H", "H", "H", "H", "H", "H", "H", "H", "H", "H", "H"], "positions": [[2.219, 0.0, 3.497], [2.219, 3.844, 3.497], [-1.11, 5.766, 3.497], [-1.11, 9.609, 3.497], [5.548, 1.922, 3.497], [2.219, 7.687, 3.497], [8.877, 0.0, 3.497], [8.877, 3.844, 3.497], [5.548, 5.766, 3.497], [5.548, 9.609, 3.497], [-1.11, 1.922, 3.497], [-4.438, 7.687, 3.497], [0.0, 0.0, 4.282], [0.0, 3.844, 4.282], [-3.329, 5.766, 4.282], [-3.329, 9.609, 4.282], [3.329, 1.922, 4.282], [0.0, 7.687, 4.282], [6.658, 0.0, 4.282], [6.658, 3.844, 4.282], [3.329, 5.766, 4.282], [3.329, 9.609, 4.282], [9.986, 1.922, 4.282], [6.658, 7.687, 4.282], [2.221, 0.004, 2.0], [2.236, 3.848, 2.002], [-1.115, 5.782, 2.002], [-1.116, 9.598, 2.002], [5.542, 1.939, 2.002], [2.221, 7.691, 2.0], [8.894, 0.004, 2.002], [8.879, 3.847, 2.0], [5.541, 5.754, 2.002], [5.542, 9.626, 2.002], [12.199, 1.91, 2.002], [-4.421, 7.691, 2.002], [-3.328, 9.612, 6.635], [3.349, 1.924, 6.618], [-0.008, 3.862, 6.619], [0.003, 7.688, 6.635], [6.657, 0.001, 6.636], [3.329, 5.767, 6.635], [3.33, 9.613, 6.635], [9.988, 1.924, 6.635], [6.657, 3.847, 6.635], [6.661, 7.69, 6.636], [-0.008, -0.014, 6.618], [9.987, 5.765, 6.635], [7.771, 9.612, 7.432], [1.111, 1.924, 7.304], [-2.219, 3.843, 7.432], [-2.217, 7.689, 7.419], [4.438, 0.0, 7.432], [1.113, 5.767, 7.433], [1.111, 9.611, 7.424], [7.768, 1.924, 7.42], [4.438, 3.847, 7.432], [4.44, 7.69, 7.42], [11.096, 0.004, 7.432], [7.768, 5.767, 7.424], [-2.218, 7.691, 9.771], [4.432, 0.01, 9.793], [1.111, 1.924, 9.604], [1.109, 5.757, 9.794], [1.111, 9.612, 9.777], [4.432, 3.838, 9.793], [4.44, 7.689, 9.771], [11.108, 0.006, 9.793], [7.77, 1.924, 9.771], [7.768, 5.768, 9.777], [-5.548, 9.622, 9.793], [11.108, 3.843, 9.793], [-4.436, 7.694, 10.54], [2.195, 0.048, 10.523], [12.259, 1.924, 10.523], [-1.111, 5.773, 10.55], [-1.111, 9.613, 10.54], [2.195, 3.8, 10.523], [2.221, 7.686, 10.54], [8.882, 0.005, 10.54], [5.555, 1.924, 10.55], [5.546, 5.766, 10.54], [5.547, 9.607, 10.55], [8.882, 3.844, 10.539], [-4.867, 12.28, 12.705], [1.791, 3.099, 12.705], [13.07, 1.924, 12.705], [-1.121, 5.789, 12.046], [2.23, 7.692, 12.036], [12.224, 1.925, 13.926], [5.547, 5.775, 12.036], [-1.11, 9.603, 12.036], [2.213, 3.833, 13.926], [8.872, 3.84, 12.036], [5.574, 1.925, 12.045], [-4.444, 11.547, 13.926], [-4.428, 7.688, 12.036], [5.537, 9.591, 12.045], [2.216, 11.539, 12.036]], "held_atoms": [0, 1, 2, 3, 4, 5, 6, 7, 8, 9, 10, 11, 12, 13, 14, 15, 16, 17, 18, 19, 20, 21, 22, 23, 24, 25, 26, 27, 28, 29, 30, 31, 32, 33, 34, 35], "kicked_atoms": [85, 92], "direction_of_the_kick": [0, 0, 1], "moves_of_over_0.2_Å_by_the_end_of_the_trial_at_9.405_eV": {"Si 48": [0.03, 0.09, 0.18], "Si 49": [-0.01, -0.03, 0.27], "Si 58": [0.07, 0.07, 0.18], "Si 61": [-0.11, 0.06, 0.2], "Si 62": [0.01, 0.02, 0.39], "Si 67": [0.11, 0.14, 0.24], "Si 70": [0.08, 0.17, 0.24], "Si 73": [0.02, 0.05, 0.5], "Si 74": [0.01, 0.1, 0.38], "Si 84": [-0.03, 0.05, 0.57], "Si 85": [-1.26, -2.4, 4.49], "Si 86": [0.09, -0.08, 0.31], "H 89": [0.59, 1.16, -0.14], "H 92": [-2.41, -1.81, 3.59], "H 95": [-0.08, -0.02, 0.56]}}, "run_times": ["r²SCAN relaxation in VASP (99 atoms): 452 s on 32 vCPUs (AMD EPYC).", "single point in VASP (r²SCAN), 8 runs (97 to 99 atoms): 75 to 2,574 s each on 32 vCPUs (AMD EPYC, Intel Xeon).", "single points of a free atom or molecule in VASP, in several spin states (r²SCAN), 5 runs (2 atoms): 37 to 49 s each on 16 vCPUs (AMD EPYC, Intel Xeon).", "a leg of a r²SCAN trajectory in VASP, 26 runs (99 atoms): 2,019 to 9,943 s each on 32 vCPUs (AMD EPYC, Intel Xeon).", "single points in VASP (r²SCAN, r²SCAN+rVV10, PBEsol, RPBE), 2 runs (97 to 99 atoms): 271 to 892 s each on 32 vCPUs (AMD EPYC, Intel Xeon).", "single points of a free atom or molecule in VASP, in several spin states (r²SCAN, r²SCAN+rVV10, PBEsol, RPBE) (2 atoms): 53 s on 16 vCPUs (AMD EPYC).", "r²SCAN single point in VASP, with Bader's charges by critic2 (99 atoms): 146 s on 32 vCPUs (Intel Xeon).", "single points in VASP (r²SCAN, HSE06), 2 runs (97 to 99 atoms): 3,051 to 3,704 s each on 32 vCPUs (AMD EPYC).", "single points of a free atom or molecule in VASP, in several spin states (r²SCAN, HSE06) (2 atoms): 66 s on 16 vCPUs (AMD EPYC)."]}